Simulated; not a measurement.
{"formula": "FrBi(SeO4)2", "space_group": "R-3", "property": "relaxed structure and formation energy", "method": {"name": "r²SCAN", "program": "dft", "known_error": "On oxides and halides in our tests, it missed measured formation enthalpies by 0.07 eV per atom and volumes by 1% on average."}, "notes": ["The values with spin–orbit coupling rest on a further run, with no atom moved. All the others leave it out. In our tests on four compounds of Pb, formation energies lay 0.12 eV per atom below measured enthalpies on average without the coupling, and 0.03 below with it.", "The hull is built from a list of measured and predicted phases of these elements, in the same method. Most of those were relaxed by a learned potential and then loosely by DFT, which in a few left the potential's cell as it was.", "A label such as O1 counts that element's sites, in the structure's order.", "Our list of phases has no other structure of this formula, so none was compared.", "Nearly all the compounds of Fr from which the hull is built are copies of like elements' compounds, so a missing competing phase is likelier than usual.", "Francium has no stable isotope, so this crystal is radioactive.", "With spin–orbit coupling a gap in r²SCAN is usually too narrow, so it needn't be nearer the real one than the gap without."], "structure": {"cell": {"a": 5.366, "c": 27.639}, "sites": [["Fr", "3a", 0, 0, 0], ["Bi", "3b", 0, 0, 0.5], ["Se", "6c", 0, 0, 0.2379], ["O", "6c", 0, 0, 0.2965], ["O", "18f", 0.0058, 0.2934, 0.2173]], "relaxed_in": "r²SCAN", "before_relaxation": {"source": "a guess, made by putting other elements into another crystal's structure, with its cell estimated from like compounds, by learned potentials and a fit to DFT's volumes", "space_group": "R-3", "cell": {"a": 5.363, "c": 27.495}, "sites": [["Fr", "3a", 0, 0, 0], ["Bi", "3b", 0, 0, 0.5], ["Se", "6c", 0, 0, 0.2395], ["O", "6c", 0, 0, 0.2988], ["O", "18f", 0.0006, 0.2929, 0.2184]]}}, "values": {"formation_energy_eV_per_atom": -1.101, "energy_above_hull_meV_per_atom": 0, "band_gap_eV": 3.83, "gap_is_direct": false, "least_direct_gap_eV": 3.89, "density_g_per_cm3": 5.19, "volume_Å3_per_atom": 19.14, "magnetic_order": "none", "formation_energy_with_spin_orbit_eV_per_atom": -1.052, "band_gap_with_spin_orbit_eV": 3.4, "least_direct_gap_with_spin_orbit_eV": 3.46, "dimensions_of_bonding": 3, "is_polar": false, "nearest_neighbours_Å": {"Se–O": 1.62, "Bi–O": 2.35, "Fr–O": 3.26}, "neighbours": {"Fr": "12 O (6 at 3.26 and 6 at 3.75 Å)", "Bi": "6 O at 2.35 Å [BiO₆ octahedron]", "Se": "4 O (1 at 1.62 and 3 at 1.66 Å) [SeO₄ tetrahedron]", "O1": "1 Se at 1.62 Å and 3 Fr at 3.26 Å", "O2": "1 Se at 1.66 Å, 1 Bi at 2.35 Å (Se–O–Bi 132°) and 1 Fr at 3.75 Å"}, "shortest_distances_of_other_pairs_Å": {"Fr–Se": 4.07}, "lowest_mixture_of_other_formulas": [{"formula": "Bi2O(SeO4)2", "space_group": "P-1", "share_of_atoms": 0.542, "formation_energy_eV_per_atom": -0.986, "structure_is_by_analogy": true}, {"formula": "Fr2Se2O7", "space_group": "C2/c", "share_of_atoms": 0.458, "formation_energy_eV_per_atom": -1.182, "structure_is_by_analogy": true}], "energy_above_that_mixture_meV_per_atom": -25}, "notes_on_the_results": {"notes": ["DFT reaches this structure both by itself and after a learned potential has taken the relaxation's first steps. No distortion of lower symmetry was looked for, except any that an order of spins or orbitals brings, so the crystal may be unstable against one.", "Through its 6 O, Bi shares corners with 6 Se. Through its 4 O, Se shares corners with 3 Bi. That count leaves out Fr.", "The formation energy is relative to bcc Fr (a calculated form, as the solid has never been made), rhombohedral Bi, trigonal Se and O₂ molecules.", "The relaxed crystal is itself among the listed phases, one built by analogy with a form of CsBiSe₂O₈.", "No moments survive from a start with parallel spins.", "The band gap is indirect, from a point near k = (0.03, 0.25, 0.33) to the zone-boundary point k = (0, 0, 1.5). The least direct gap lies at the zone-boundary point k = (0, 0, 1.5). Here k is in the reciprocal axes of the conventional cell.", "Without spin–orbit coupling, a wide gap in r²SCAN of an oxide of Bi is typically within about 10% of the measured edge of absorption."]}, "run_times": {"relaxation_and_ground_state": ["The learned potential PET-MAD, first guess at the structure, which DFT may not use (12 atoms): 11 s on 4 vCPUs (AMD EPYC).", "r²SCAN single point, 4 runs (12 atoms): from 7 s (32 k-points) to 26 s (49 k-points, spin-polarised) on 4 vCPUs (AMD EPYC), summing to 73 s.", "r²SCAN relaxation, 3 runs (12 atoms): from 18 s (49 k-points, 2 steps) to 45 s (49 k-points, 7 steps) on 4 vCPUs, summing to 94 s.", "r²SCAN single point with band energies, 2 runs (12 atoms, 49 k-points): 11 s (bands at 18 k-points) and 14 s (bands at 47 k-points) on 4 vCPUs (AMD EPYC).", "r²SCAN+SOC single point with band energies, 2 runs (12 atoms, 32 k-points): 21 s (bands at 10 k-points) and 2.8 min (with a search for the band edges over many further k-points) on 16 vCPUs (AMD EPYC).", "Together these used 63 vCPU-minutes."]}}